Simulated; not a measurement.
{"material": "amorphous Si₈₅C₁₅ at 2.412 g/cm³", "family": "covalent amorphous films", "design": {"base": "Si", "second": "C", "second_percent": 15, "third": null, "third_percent": 0, "fourth": null, "fourth_percent": 0, "packing": 101}, "nominal_atomic_percent": {"C": 15.0, "Si": 85.0}, "method": "One cell of this glass, which learned potentials quenched from the melt and DFT then relaxed. One cell's values scatter about the glass's. Springs hindered gas molecules from forming while it was hot, and where there is Si they also hinder any O from bonding to C or H. The density is an input. So fast a quench leaves far more dangling bonds than a real film has, and the composition may really crystallise or unmix. VASP then calculated the cells in r²SCAN+rVV10 at one k-point, without spin. A cell counts as relaxed if no force is over 0.15 eV/Å. A learned potential proposes how the ions follow a strain or a field, and directions in which it slides are pinned. That can leave one cell's modulus a fifth too high. The moduli are Voigt's averages, an upper bound. Neighbours are counted within 0.4 Å of the sum of their covalent radii but not across four-membered rings, and their means are over the atoms other than hydrogen. The mean bond length averages each kind of bond's median, and leaves out bonds to hydrogen. The formation energy is from the elements' crystals and molecules, whose runs had their own cutoff and k-meshes, with no correction. The electrons' responses are plain r²SCAN's. The spectrum is of independent electrons on a finer mesh, with the empty bands raised by HSE06's shift. The index is at 633 nm, from ε∞ in a finite field, with that spectrum's dispersion. A defect's absorption can pull a cell's index below √ε∞.", "check_against_measurements": {"summary": "Against measurements on deposited films, at their measured densities, this method's mean error, and its root-mean-square error in a change, were: Young's modulus 15% high and 31% (9 cases, and 4 with no value); index 31% high and 76% (10 cases, and 7 with no value); dielectric constant κ 4% low and 23% (13 cases, and 1 with no value). Over amorphous materials of all sorts, they were 1% high and 2% for 50 bond lengths, and 1% high and 13% for 53 coordination numbers. The index did no better than predicting no change. No formation energy or thermal conductivity was compared.", "properties": {"Young's modulus": {"bar": "missed, with an error in a change of 31%, against a bar of 22% and 143% for predicting no change", "least_change_taken_as_resolved": "37%"}, "dielectric constant κ": {"bar": "missed, with an error in a change of 23%, against a bar of 15% and 40% for predicting no change", "least_change_taken_as_resolved": "27%"}, "mean bond length": {"bar": "missed, with an error in a change of 2.7% among films, against a bar of 2% and 22% for predicting no change", "least_change_taken_as_resolved": "4%"}, "mean coordination number": {"bar": "missed, with an error in a change of 13% (15% among films), against a bar of 10% and 69% for predicting no change", "least_change_taken_as_resolved": "17%"}}, "failed": {"refractive index": "an error in a change of 76%, against a bar of 3.5% and 18% for predicting no change"}}, "atoms_in_the_cell": {"C": 15, "Si": 85}, "density_g_per_cm3": 2.412, "youngs_modulus_gpa": 136.821, "mean_coordination": 3.96, "mean_bond_length_angstrom": 2.253, "formation_energy_ev_per_atom": 0.272, "pressure_gpa": -3.368, "bulk_modulus_gpa": 83.124, "shear_modulus_gpa": 55.815, "hse06_gap_between_levels_at_gamma_ev": 0.378, "failures": ["It gave no response to a field. Its gap in r²SCAN is under 0.25 eV, which is too narrow for a finite field."], "structure_from_the_learned_potential": {"cubic_cell_side_angstrom": 12.091, "positions_angstrom": {"C": [[9.887, 4.96, 3.144], [10.649, 5.216, 0.234], [9.943, 11.421, 10.272], [11.299, 8.656, 9.667], [7.849, 5.071, 0.783], [9.453, 7.665, 1.619], [8.853, 1.442, 8.638], [8.43, 2.463, 2.492], [7.206, 0.495, 11.114], [11.596, 2.468, 1.967], [9.572, 2.337, 11.693], [10.134, 10.394, 7.388], [7.241, 11.394, 8.3], [5.726, 2.135, 8.758], [10.973, 2.799, 4.946]], "Si": [[11.643, 1.088, 5.526], [2.876, 9.839, 6.653], [11.82, 9.438, 4.509], [9.696, 11.463, 1.651], [10.159, 7.817, 4.906], [11.125, 3.282, 0.306], [6.418, 7.151, 3.16], [0.951, 8.516, 6.365], [1.565, 9.625, 0.226], [3.813, 4.813, 4.938], [8.429, 0.667, 5.302], [0.884, 11.959, 11.931], [5.503, 5.125, 6.484], [0.253, 6.06, 0.143], [7.068, 3.459, 3.463], [9.967, 3.912, 6.143], [2.24, 2.589, 8.062], [11.812, 0.54, 1.862], [8.511, 2.361, 7.03], [1.192, 0.499, 3.884], [9.367, 8.604, 7.086], [7.108, 0.911, 9.274], [11.177, 5.503, 7.555], [10.367, 9.15, 1.08], [5.684, 5.67, 10.153], [3.488, 2.886, 2.12], [4.836, 2.824, 4.115], [8.494, 10.156, 4.16], [11.776, 9.646, 8.141], [0.857, 6.701, 2.388], [10.241, 7.269, 8.907], [2.786, 3.023, 10.325], [2.884, 0.903, 11.371], [8.061, 0.615, 2.909], [4.835, 10.303, 3.576], [6.442, 9.797, 5.272], [6.718, 11.725, 6.473], [10.091, 9.592, 10.81], [3.802, 8.624, 0.135], [3.381, 11.661, 9.549], [8.541, 8.123, 3.081], [5.468, 6.793, 8.098], [3.252, 11.48, 4.869], [0.859, 4.092, 11.103], [10.195, 3.063, 3.143], [9.067, 0.425, 11.646], [7.833, 8.831, 10.919], [7.674, 6.127, 11.284], [8.154, 3.129, 0.679], [6.23, 2.943, 7.118], [3.868, 8.48, 8.455], [9.158, 11.595, 8.541], [4.726, 9.923, 10.329], [3.15, 6.323, 3.037], [1.233, 2.689, 2.89], [10.312, 11.104, 5.612], [0.375, 8.994, 2.198], [6.572, 10.857, 11.748], [0.588, 8.023, 10.8], [0.414, 3.924, 4.728], [5.997, 11.628, 1.959], [6.749, 9.69, 8.94], [2.245, 7.043, 9.448], [6.382, 5.158, 1.938], [9.845, 5.597, 10.61], [4.07, 5.041, 1.268], [1.575, 11.049, 8.175], [8.596, 4.924, 4.555], [11.544, 0.41, 10.022], [7.036, 6.449, 5.315], [11.353, 5.864, 3.938], [0.51, 0.972, 7.783], [5.22, 3.303, 10.18], [10.077, 2.254, 9.858], [1.262, 6.309, 7.321], [4.837, 1.026, 5.814], [7.024, 8.241, 6.972], [3.749, 6.388, 11.317], [4.496, 1.126, 0.978], [2.041, 4.305, 6.373], [4.459, 8.27, 2.478], [11.284, 4.162, 9.409], [6.292, 2.023, 11.893], [4.183, 1.254, 8.049], [9.461, 5.825, 1.505]]}}, "structure_relaxed_by_dft": {"cubic_cell_side_angstrom": 12.091, "positions_angstrom": {"C": [[9.854, 4.945, 3.139], [10.641, 5.232, 0.235], [9.93, 11.407, 10.249], [11.326, 8.665, 9.669], [7.852, 5.052, 0.77], [9.408, 7.688, 1.586], [8.889, 1.445, 8.669], [8.415, 2.428, 2.483], [7.186, 0.475, 11.135], [11.602, 2.474, 1.967], [9.567, 2.329, 11.693], [10.148, 10.383, 7.367], [7.235, 11.412, 8.287], [5.729, 2.161, 8.757], [10.961, 2.788, 4.946]], "Si": [[11.615, 1.073, 5.529], [2.851, 9.801, 6.64], [11.819, 9.37, 4.533], [9.714, 11.45, 1.585], [10.124, 7.782, 4.911], [11.127, 3.285, 0.306], [6.457, 7.193, 3.097], [0.942, 8.468, 6.38], [1.568, 9.612, 0.242], [3.817, 4.769, 4.941], [8.363, 0.818, 5.354], [0.886, 11.943, 11.912], [5.483, 5.19, 6.47], [0.251, 6.072, 0.154], [7.058, 3.431, 3.471], [9.993, 3.935, 6.154], [2.244, 2.591, 8.073], [11.811, 0.537, 1.83], [8.559, 2.46, 7.131], [1.174, 0.511, 3.869], [9.355, 8.598, 7.103], [7.124, 0.91, 9.283], [11.188, 5.495, 7.57], [10.396, 9.141, 1.069], [5.693, 5.63, 10.151], [3.495, 2.853, 2.141], [4.843, 2.77, 4.156], [8.44, 10.309, 4.125], [11.804, 9.65, 8.127], [0.851, 6.682, 2.402], [10.261, 7.286, 8.899], [2.768, 3.028, 10.343], [2.88, 0.9, 11.347], [8.053, 0.551, 2.896], [4.831, 10.226, 3.585], [6.459, 9.826, 5.286], [6.677, 11.776, 6.46], [10.11, 9.598, 10.812], [3.801, 8.609, 0.115], [3.387, 11.708, 9.486], [8.566, 8.225, 3.083], [5.502, 6.797, 8.133], [3.193, 11.388, 4.819], [0.856, 4.099, 11.11], [10.18, 3.047, 3.143], [9.062, 0.414, 11.63], [7.851, 8.789, 10.93], [7.674, 6.087, 11.261], [8.149, 3.116, 0.669], [6.505, 3.343, 7.505], [3.886, 8.474, 8.413], [9.166, 11.599, 8.511], [4.711, 9.942, 10.293], [3.147, 6.301, 3.05], [1.236, 2.71, 2.897], [10.354, 11.076, 5.574], [0.37, 8.984, 2.226], [6.569, 10.815, 11.753], [0.605, 8.032, 10.812], [0.4, 3.932, 4.726], [5.953, 11.584, 1.956], [6.76, 9.704, 8.917], [2.268, 7.06, 9.46], [6.399, 5.15, 1.946], [9.864, 5.6, 10.587], [4.081, 5.014, 1.278], [1.589, 11.067, 8.148], [8.558, 4.889, 4.563], [11.548, 0.396, 10.001], [7.014, 6.472, 5.256], [11.32, 5.864, 3.937], [0.517, 0.977, 7.761], [5.178, 3.292, 10.222], [10.111, 2.253, 9.872], [1.278, 6.293, 7.341], [4.702, 0.887, 5.73], [7.029, 8.249, 6.985], [3.761, 6.355, 11.31], [4.457, 1.091, 0.984], [2.036, 4.295, 6.376], [4.448, 8.234, 2.455], [11.295, 4.15, 9.412], [6.269, 2.0, 11.928], [4.205, 1.304, 7.967], [9.444, 5.833, 1.506]]}}, "run_times": ["melt and quenches on learned NEPs in LAMMPS, and an anneal on PET-MAD-S 1.6, 6 runs (100 atoms): 3,216 to 5,868 s each on 4 vCPUs (AMD EPYC).", "r²SCAN+rVV10 relaxation in VASP, 6 runs (100 atoms): 435 to 985 s each on 16 vCPUs (AMD EPYC, Intel Xeon).", "r²SCAN response to a field in VASP, with no result, 3 runs: 54 to 81 s each on 16 vCPUs (AMD EPYC).", "r²SCAN+rVV10 elastic constants in VASP, 6 runs (100 atoms): 599 to 1,181 s each on 16 vCPUs (AMD EPYC, Intel Xeon).", "HSE06 levels in VASP, 4 runs (100 atoms): 76 to 496 s each on 16 vCPUs (AMD EPYC, Intel Xeon).", "r²SCAN optical spectrum in VASP, 4 runs (100 atoms): 333 to 903 s each on 16 vCPUs (AMD EPYC, Intel Xeon).", "r²SCAN response to a field in VASP (100 atoms): 2,493 s on 16 vCPUs (AMD EPYC).", "r²SCAN+rVV10 force constants in VASP (100 atoms): 469 s on 16 vCPUs (AMD EPYC)."]}